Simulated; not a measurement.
{"formula": "NaMgTeI", "space_group": "P3m1", "property": "band gap", "method": {"name": "HSE06, without phonons or spin–orbit coupling, but for the values that name the coupling", "program": "dft", "known_error": "In our tests on 150 semiconductors to which it gave 1 to 4 eV, HSE06 missed the measured gap by 0.3 eV on average, and was up to about 1 eV too narrow in ionic ones."}, "notes": ["The change that spin–orbit coupling makes to the gap is from HSE06 made self-consistent with it.", "In our tests on 16 gaps under 4 eV, HSE06 with the coupling was 0.2 eV narrower than measured on average, and it can be 1 eV narrower in an ionic crystal."], "structure": {"cell": {"a": 4.487, "c": 7.595}, "sites": [["Na", "1a", 0, 0, 0], ["Mg", "1b", "1/3", "2/3", 0.4109], ["Te", "1c", "2/3", "1/3", 0.2718], ["I", "1b", "1/3", "2/3", 0.7721]], "relaxed_in": "r²SCAN+rVV10", "starting_structure": "a calculated one from the Alexandria database"}, "values": {"band_gap_eV": 3.49, "gap_type": "direct", "valence_top_at": "Γ", "conduction_bottom_at": "Γ", "least_direct_gap_eV": 3.49, "band_gap_with_spin_orbit_eV": 3.2, "least_direct_gap_with_spin_orbit_eV": 3.2}, "ground_state": {"method": "r²SCAN+rVV10", "program": "dft", "energy_above_hull_meV_per_atom": 52, "band_gap_eV": 3.29, "band_gap_with_spin_orbit_eV": 3.03, "magnetic_order": "none"}, "run_times": {"this_property": ["HSE06 single point with band energies (4 atoms, 75 k-points, bands at 5 k-points): 20 s on 16 vCPUs (Intel Xeon).", "HSE06 single point (4 atoms, 36 k-points): 5 s on 16 vCPUs (Intel Xeon).", "HSE06+SOC single point (4 atoms, 36 k-points): 27 s on 16 vCPUs (Intel Xeon).", "Together these used 14 vCPU-minutes."]}}